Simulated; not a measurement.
{"formula": "Zr3NiIrPtAl3", "space_group": "P-6", "property": "relaxed structure and formation energy", "method": {"name": "r²SCAN", "program": "dft", "known_error": "On alloys and other crystals with few anions or none in our tests, it missed measured formation enthalpies by 0.05 eV per atom and volumes by 1.5% on average. Its competing phases and elements may have used any of our builds. Put on one zero, their energies agreed within 0.13 meV per atom in nine of ten, but about one magnetic run in fifty ended in another state."}, "notes": ["A learned potential took the relaxation's first steps, and DFT finished it. No distortion of lower symmetry was looked for, except any that an order of spins or orbitals brings, so the crystal may be unstable against one.", "The values with spin–orbit coupling rest on a further run, with no atom moved. All the others leave it out.", "The hull is built from a list of measured and predicted phases of these elements, in the same method. Most of those were relaxed by a learned potential and then loosely by DFT, which in a few left the potential's cell as it was.", "In our tests the cohesive energies of 22 transition metals missed by 0.4 eV per atom on average, and a compound carries its elements' errors in proportion.", "The states at the Fermi level are averaged over about 0.1 eV.", "The formation energy is relative to ω-Zr (lower in r²SCAN than its usual form), ferromagnetic fcc Ni, fcc Ir, fcc Pt and fcc Al.", "Our list of phases has no other structure of this formula, so none was compared."], "structure": {"cell": {"a": 7.148, "c": 3.453}, "sites": [["Zr", "3j", 0.0071, 0.4039, 0], ["Ni", "1a", 0, 0, 0], ["Ir", "1d", "1/3", "2/3", 0.5], ["Pt", "1f", "2/3", "1/3", 0.5], ["Al", "3k", 0.2467, 0.2456, 0.5]], "relaxed_in": "r²SCAN", "before_relaxation": {"source": "a calculated one from the Open Quantum Materials Database", "space_group": "P-6", "cell": {"a": 7.133, "c": 3.51}, "sites": [["Zr", "3j", 0.0076, 0.4029, 0], ["Ni", "1a", 0, 0, 0], ["Ir", "1d", "1/3", "2/3", 0.5], ["Pt", "1f", "2/3", "1/3", 0.5], ["Al", "3k", 0.2473, 0.2455, 0.5]]}}, "values": {"formation_energy_eV_per_atom": -0.952, "energy_above_hull_meV_per_atom": 1, "cohesive_energy_eV_per_atom": 5.99, "band_gap_eV": 0.0, "states_at_fermi_level_per_eV_per_atom": 0.38, "unenhanced_sommerfeld_coefficient_mJ_per_K2_per_mol_of_atoms": 0.89, "density_g_per_cm3": 8.7, "volume_Å3_per_atom": 16.98, "magnetic_order": "none", "formation_energy_with_spin_orbit_eV_per_atom": -0.952, "band_gap_with_spin_orbit_eV": 0.0, "states_at_fermi_level_with_spin_orbit_per_eV_per_atom": 0.31, "dimensions_of_bonding": 3, "is_polar": false, "nearest_neighbours_Å": {"Ni–Al": 2.47, "Pt–Al": 2.74, "Zr–Ir": 2.75}, "neighbours": {"Zr": "2 Ir at 2.75 Å, 2 Pt at 2.82 Å, 1 Ni at 2.86 Å, 6 Al (2 at 3.02, 2 at 3.05 and 2 at 3.06 Å) and 2 Zr at 3.45 Å", "Ni": "6 Al at 2.47 Å and 3 Zr at 2.86 Å", "Ir": "6 Zr at 2.75 Å and 3 Al at 2.75 Å", "Pt": "3 Al at 2.74 Å and 6 Zr at 2.82 Å", "Al": "2 Ni at 2.47 Å (89° apart), 1 Pt at 2.74 Å, 1 Ir at 2.75 Å, 6 Zr (2 at 3.02, 2 at 3.05 and 2 at 3.06 Å) and 2 Al at 3.05 Å"}, "shortest_distances_of_other_pairs_Å": {"Ni–Ni": 3.45, "Ir–Ir": 3.45, "Pt–Pt": 3.45}, "lowest_mixture_of_other_formulas": [{"formula": "Zr6Ir5Al7", "space_group": "P6_3/mcm", "share_of_atoms": 0.4, "formation_energy_eV_per_atom": -1.01, "structure_is_by_analogy": true}, {"formula": "Zr3NiPt2Al3", "space_group": "P-62m", "share_of_atoms": 0.4, "formation_energy_eV_per_atom": -0.984, "structure_is_from": "OQMD"}, {"formula": "Ni2ZrAl", "space_group": "P6_3/mmc", "share_of_atoms": 0.089, "formation_energy_eV_per_atom": -0.639, "structure_is_from": "OQMD"}, {"formula": "ZrNiAl", "space_group": "P-62m", "share_of_atoms": 0.067, "formation_energy_eV_per_atom": -0.677, "structure_is_from": "the Materials Project"}, {"formula": "ZrPt", "space_group": "Cmcm", "share_of_atoms": 0.044, "formation_energy_eV_per_atom": -1.207, "structure_is_from": "the Materials Project"}], "energy_above_that_mixture_meV_per_atom": 1}, "notes_on_the_results": {"notes": ["No lower state came from starting with parallel spins."]}, "run_times": {"relaxation_and_ground_state": ["The learned potential PET-OMat, first guess at the structure, which DFT may not use (9 atoms): 10 s on 4 vCPUs (AMD EPYC).", "r²SCAN single point, 5 runs (9 atoms): from 9 s (250 k-points, light settings) to 19 s (686 k-points) on 4 vCPUs (AMD EPYC), summing to 76 s.", "r²SCAN relaxation, 2 runs (9 atoms, 5 steps): 11 s (297 k-points) and 17 s (686 k-points) on 16 vCPUs (AMD EPYC).", "r²SCAN single point with band energies (9 atoms, 432 k-points, bands at 176 k-points): 12 s on 16 vCPUs (AMD EPYC).", "r²SCAN single point with density of states (9 atoms, 144 k-points, 1,152-point k-mesh for the density of states): 15 s on 4 vCPUs (AMD EPYC).", "r²SCAN+SOC single point with density of states (9 atoms, 144 k-points, 1,152-point k-mesh for the density of states): 37 s on 16 vCPUs (Intel Xeon).", "Together these used 27 vCPU-minutes."]}}